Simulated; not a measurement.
{"formula": "Li2CdGeS4", "space_group": "Pmn2_1", "property": "relaxed structure and ground state", "method": {"name": "PBEsol", "program": "dft", "in_general": "The crystal is relaxed with density functional theory in a plane-wave PAW code, using PBEsol, a GGA functional, with spin. DFT starts from a learned potential's guess (PET-MAD or PET-OMat) where that lies near the starting structure, and from the starting structure too where the guess goes far. A few collinear magnetic orders are tried wherever a moment survives, and the relaxation keeps the starting symmetry unless such an order lowers it. All this is at 0 K, for perfectly ordered crystals, without zero-point energy, spin–orbit coupling, a Hubbard U or long-range dispersion forces."}, "values": {"volume_Å3_per_atom": 20.91, "density_g_per_cm3": 3.25, "formation_energy_eV_per_atom": -0.865, "band_gap_eV": 2.28, "least_direct_gap_eV": 2.28, "magnetic_order": "none"}, "structure": {"cell": {"a": 7.71, "b": 6.821, "c": 6.362}, "sites": [["Li", "4b", 0.2458, 0.1711, 0], ["Cd", "2a", 0, 0.3514, 0.4977], ["Ge", "2a", 0, 0.6735, 1.0004], ["S", "2a", 0, 0.3632, 0.8956], ["S", "2a", 0, 0.6919, 0.3495], ["S", "4b", 0.2309, 0.8338, 0.8788]], "relaxed_in": "PBEsol", "starting_structure": "a measured one from the Crystallography Open Database", "before_relaxation": {"space_group": "Pmn2_1", "cell": {"a": 7.737, "b": 6.85, "c": 6.369}, "sites": [["Li", "4b", 0.2454, 0.1689, 0], ["Cd", "2a", 0, 0.3525, 0.4947], ["Ge", "2a", 0, 0.6739, 0.9981], ["S", "2a", 0, 0.3659, 0.8947], ["S", "2a", 0, 0.6928, 0.3441], ["S", "4b", 0.2293, 0.8313, 0.8768]]}}, "measured": ["Measured at an unlisted temperature: a = 7.737 Å, b = 6.850 Å and c = 6.369 Å (Lekse et al., Inorganic Chemistry, 2009; COD 4302973). The relaxed volume is 0.9% smaller. In the measured cell, the relaxed fractional coordinates put every atom within 0.03 Å of its measured place."], "notes_on_the_results": {"notes": ["Relaxed Li₂CdGeS₄: space group Pmn2_1, 16 atoms in the primitive cell, 20.91 Å³ per atom, 3.25 g/cm³", "Neighbours: Li has 4 S at 2.37 to 2.43 Å [LiS₄ tetrahedron, angles 106 to 113°]. Cd has 4 S (1 at 2.51, 1 at 2.53 and 2 at 2.54 Å) [CdS₄ tetrahedron]. Ge has 4 S (2 at 2.22 and 2 at 2.23 Å) [GeS₄ tetrahedron]. S1 has 1 Ge at 2.22 Å, 2 Li at 2.40 Å and 1 Cd at 2.53 Å. S2 has 1 Ge at 2.22 Å, 2 Li at 2.37 Å and 1 Cd at 2.51 Å. S3 has 1 Ge at 2.23 Å, 2 Li at 2.42 and 2.43 Å and 1 Cd at 2.54 Å. The shortest Li–Li distance is 3.79 Å, Li–Cd 3.80 Å, Cd–Ge 3.85 Å and Li–Ge 3.88 Å.", "Formation energy: −0.865 eV per atom, from bcc Li (space group Im-3m), hcp Cd (space group P6_3/mmc), Ge (space group Fd-3m) and orthorhombic S₈ (space group Fddd).", "Magnetism: no moments survive from a start with parallel spins.", "Band gap (PBEsol): 2.28 eV, direct, at Γ."]}, "run_times": {"this_calculation": ["PBEsol single point, 2 runs (16 atoms): 32 s (120 k-points) and 33 s (36 k-points, spin-polarised) on 4 vCPUs (Intel Xeon).", "PBEsol relaxation (16 atoms, 36 k-points, 5 steps): 33 s on 4 vCPUs (Intel Xeon).", "PBEsol single point with band energies, 2 runs (16 atoms, 36 k-points): 16 s (bands at 55 k-points) and 18 s (bands at 4 k-points) on 4 vCPUs.", "Together these used 8.8 vCPU-minutes."]}}